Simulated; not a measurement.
{"material": "Pd(111) on SiC(110) (zinc blende structure)", "family": "metal films on ceramics with which they would react", "design": {"metal": "Pd(111)", "substrate": "SiC(110)"}, "interface": "Pd(111) on SiC(110) (zinc blende structure)", "metal_structure": "fcc", "model": "A clean film on a clean face, at 0 K. It is strained to a common cell with at least six of its atoms to a layer, and never to a smaller one or a multiple of that, even where the two lattices match, so it usually meets the face at many different sites. The work of adhesion is the work to part them, or twice the metal's surface energy if that is less. The contact angle follows from it by the Young–Dupré equation.", "method": "r²SCAN+rVV10 with PAW at 450 eV, in the DFT code. The learned potential PET-MAD searched for the face's reconstruction and the film's placing, and DFT relaxed the lowest that it found, with the ceramic's lower half held and the film's outer layers rigid. There is no dipole correction. Each material's crystal and surface energy, and an insulator's band edges, were calculated once beforehand, and aren't among this design's timed runs.", "check_against_measurements": {"summary": "This method failed its check. On 45 pairs that would react, changes in the work of adhesion were 1.3 J/m² from those of liquid drops, mostly read at second hand, where 0.45 was allowed and predicting none gives 0.94. Under half of the large changes had the right sign. The drops' works were divided by 0.78, for temperature. A real drop lies on the products of its reaction, while this film lies on the unreacted crystal. The angle was not scored, and the height and any barrier are unchecked.", "properties": {}}, "warnings": ["A barrier below about 1 eV may be no barrier at all, since r²SCAN's Fermi level stops near its own conduction edge, which lies up to 0.8 eV below HSE06's."], "work_of_adhesion_J_per_m2": 3.78, "work_to_part_J_per_m2": 3.85, "work_to_part_before_sides_relax_J_per_m2": 4.59, "work_to_part_by_PET_MAD_J_per_m2": 3.3, "given_back_as_sides_relax_J_per_m2": {"film": 0.15, "ceramic": 0.59}, "contact_angle_degrees": 0, "metal_surface_energy_J_per_m2": 1.89, "ceramic_surface_energy_mean_of_both_faces_J_per_m2": 3.4, "first_layer_above_highest_ceramic_atom_angstrom": 1.94, "first_layer_to_nearest_ceramic_atom": {"Pd–C": {"least_angstrom": 2.07, "mean_angstrom": 2.53, "film_atoms": 10, "film_atoms_near_the_least": 6, "near_means_within_angstrom": 0.35}, "Pd–Si": {"least_angstrom": 2.28, "mean_angstrom": 2.52, "film_atoms": 10, "film_atoms_near_the_least": 7, "near_means_within_angstrom": 0.35}}, "in_the_top_angstrom_of_a_cell_of_the_bare_face": "1 C and 1 Si", "area_angstrom2": 67.0, "film_principal_strains": [0.0583, -0.0353], "angle_as_laid_between_film_shortest_in_plane_bond_and_face_shortest_repeat_degrees": 8.9, "k_mesh": [5, 2, 1], "electron_barrier_with_HSE06_edges_eV": 0.87, "ceramic_HSE06_gap_on_its_mesh_eV": 2.22, "barrier_range_over_the_middle_atoms_eV": 0.2, "barrier_definition": "The bulk's HSE06 conduction edge, lined up on the electrostatic potential at the slab's middle atoms, less the slab's r²SCAN+rVV10 Fermi level. The range is the span of those atoms' line-ups. That span is between single sites of a thin, relaxed slab, and isn't the mean's error. In 173 test designs the innermost atoms alone moved the mean by at most about 0.25 eV.", "bulk_HSE06_and_r2SCAN_edges_seconds_on_16_CPUs": 9, "structure_relaxed_by_PET_MAD": {"cell_angstrom": [[3.077, 4.352, 0.0], [-9.231, 8.703, 0.0], [0.0, 0.0, 27.463]], "elements": ["C", "C", "C", "C", "C", "Si", "Si", "Si", "Si", "Si", "C", "C", "C", "C", "C", "Si", "Si", "Si", "Si", "Si", "C", "C", "C", "C", "C", "Si", "Si", "Si", "Si", "Si", "C", "C", "C", "C", "C", "Si", "Si", "Si", "Si", "Si", "C", "C", "C", "C", "C", "Si", "Si", "Si", "Si", "Si", "C", "C", "C", "C", "C", "Si", "Si", "Si", "Si", "Si", "Pd", "Pd", "Pd", "Pd", "Pd", "Pd", "Pd", "Pd", "Pd", "Pd", "Pd", "Pd", "Pd", "Pd", "Pd", "Pd", "Pd", "Pd", "Pd", "Pd", "Pd", "Pd", "Pd", "Pd", "Pd", "Pd", "Pd", "Pd", "Pd", "Pd", "Pd", "Pd", "Pd", "Pd", "Pd", "Pd", "Pd", "Pd", "Pd", "Pd"], "positions_angstrom": [[-7.686, 7.654, 5.5], [-1.532, 7.654, 5.5], [-4.609, 7.654, 5.5], [1.545, 3.303, 5.5], [-1.532, 3.303, 5.5], [-6.147, 8.504, 5.724], [-3.07, 4.153, 5.724], [-3.07, 8.504, 5.724], [-6.147, 12.856, 5.724], [0.007, 4.153, 5.724], [-6.15, 9.826, 7.006], [-3.073, 5.474, 7.006], [-3.073, 9.826, 7.006], [0.004, 1.123, 7.006], [0.004, 5.474, 7.006], [-4.612, 10.889, 6.974], [-1.535, 6.537, 6.974], [-4.612, 6.537, 6.974], [1.542, 2.186, 6.974], [-1.535, 2.186, 6.974], [-7.693, 7.615, 8.569], [-1.539, 7.615, 8.569], [-4.616, 7.615, 8.569], [1.538, 3.264, 8.569], [-1.539, 3.264, 8.569], [-6.154, 8.703, 8.569], [-3.077, 4.352, 8.569], [-3.077, 8.703, 8.569], [0.0, 0.0, 8.569], [0.0, 4.352, 8.569], [-6.153, 9.794, 10.111], [-3.075, 5.444, 10.102], [-3.07, 9.8, 10.102], [-0.007, 1.08, 10.1], [-0.002, 5.433, 10.104], [-4.61, 10.878, 10.102], [-1.537, 6.527, 10.103], [-4.611, 6.536, 10.106], [1.534, 2.163, 10.1], [-1.543, 2.168, 10.099], [-7.696, 7.634, 11.632], [-1.532, 7.64, 11.627], [-4.603, 7.661, 11.629], [1.526, 3.245, 11.645], [-1.544, 3.264, 11.633], [-6.143, 8.707, 11.679], [-3.071, 4.341, 11.658], [-3.059, 8.71, 11.666], [-0.015, -0.035, 11.643], [-0.007, 4.319, 11.654], [-6.161, 9.812, 13.208], [-3.065, 5.499, 13.096], [-3.04, 9.877, 13.104], [-0.04, 1.071, 13.121], [-0.019, 5.458, 13.105], [-4.562, 10.886, 13.153], [-1.529, 6.506, 13.123], [-4.579, 6.538, 13.133], [-7.723, 10.794, 13.13], [-1.555, 2.115, 13.118], [-2.459, 14.953, 15.276], [-3.837, 12.672, 14.764], [-6.483, 13.381, 15.067], [-5.093, 15.642, 15.313], [-7.873, 15.915, 15.268], [-10.742, 16.157, 15.222], [-6.304, 18.07, 15.134], [-9.19, 18.29, 15.158], [-2.821, 9.872, 15.19], [-1.242, 12.069, 15.139], [-1.205, 13.876, 17.493], [-2.78, 11.723, 17.413], [-5.493, 12.199, 17.413], [-3.947, 14.344, 17.483], [-6.637, 14.897, 17.507], [-9.428, 15.321, 17.506], [-5.12, 17.119, 17.506], [-7.896, 17.515, 17.486], [-10.71, 17.867, 17.483], [-9.182, 20.039, 17.492], [-2.996, 8.622, 19.717], [-1.457, 10.798, 19.717], [-4.227, 11.233, 19.717], [-2.688, 13.409, 19.717], [-5.458, 13.844, 19.717], [-8.227, 14.28, 19.717], [-3.919, 16.02, 19.717], [-6.688, 16.455, 19.717], [-9.458, 16.89, 19.717], [-7.919, 19.066, 19.717], [-2.586, 15.005, 21.963], [-4.124, 12.829, 21.963], [-6.894, 13.264, 21.963], [-5.355, 15.44, 21.963], [-8.124, 15.875, 21.963], [-10.894, 16.31, 21.963], [-6.586, 18.051, 21.963], [-9.355, 18.486, 21.963], [-2.893, 10.218, 21.963], [-1.355, 12.394, 21.963]]}, "structure_relaxed_by_DFT": {"cell_angstrom": [[3.077, 4.352, 0.0], [-9.231, 8.703, 0.0], [0.0, 0.0, 27.463]], "elements": ["C", "C", "C", "C", "C", "Si", "Si", "Si", "Si", "Si", "C", "C", "C", "C", "C", "Si", "Si", "Si", "Si", "Si", "C", "C", "C", "C", "C", "Si", "Si", "Si", "Si", "Si", "C", "C", "C", "C", "C", "Si", "Si", "Si", "Si", "Si", "C", "C", "C", "C", "C", "Si", "Si", "Si", "Si", "Si", "C", "C", "C", "C", "C", "Si", "Si", "Si", "Si", "Si", "Pd", "Pd", "Pd", "Pd", "Pd", "Pd", "Pd", "Pd", "Pd", "Pd", "Pd", "Pd", "Pd", "Pd", "Pd", "Pd", "Pd", "Pd", "Pd", "Pd", "Pd", "Pd", "Pd", "Pd", "Pd", "Pd", "Pd", "Pd", "Pd", "Pd", "Pd", "Pd", "Pd", "Pd", "Pd", "Pd", "Pd", "Pd", "Pd", "Pd"], "positions_angstrom": [[-7.686, 7.654, 5.5], [-1.532, 7.654, 5.5], [-4.609, 7.654, 5.5], [1.545, 3.303, 5.5], [-1.532, 3.303, 5.5], [-6.147, 8.504, 5.724], [-3.07, 4.153, 5.724], [-3.07, 8.504, 5.724], [-6.147, 12.856, 5.724], [0.007, 4.153, 5.724], [-6.15, 9.826, 7.006], [-3.073, 5.474, 7.006], [-3.073, 9.826, 7.006], [0.004, 1.123, 7.006], [0.004, 5.474, 7.006], [-4.612, 10.889, 6.974], [-1.535, 6.537, 6.974], [-4.612, 6.537, 6.974], [1.542, 2.186, 6.974], [-1.535, 2.186, 6.974], [-7.693, 7.615, 8.569], [-1.539, 7.615, 8.569], [-4.616, 7.615, 8.569], [1.538, 3.264, 8.569], [-1.539, 3.264, 8.569], [-6.154, 8.703, 8.569], [-3.077, 4.352, 8.569], [-3.077, 8.703, 8.569], [0.0, 0.0, 8.569], [0.0, 4.352, 8.569], [-6.152, 9.8, 10.107], [-3.073, 5.452, 10.102], [-3.068, 9.808, 10.101], [-0.006, 1.086, 10.098], [-0.001, 5.439, 10.102], [-4.61, 10.882, 10.094], [-1.536, 6.532, 10.1], [-4.609, 6.541, 10.102], [1.534, 2.167, 10.094], [-1.543, 2.171, 10.095], [-7.692, 7.637, 11.621], [-1.529, 7.649, 11.625], [-4.601, 7.67, 11.625], [1.529, 3.251, 11.637], [-1.543, 3.269, 11.63], [-6.143, 8.712, 11.666], [-3.069, 4.346, 11.649], [-3.057, 8.717, 11.655], [-0.012, -0.036, 11.633], [-0.006, 4.319, 11.643], [-6.158, 9.817, 13.18], [-3.063, 5.518, 13.07], [-3.038, 9.894, 13.081], [-0.033, 1.084, 13.093], [-0.016, 5.469, 13.074], [-4.568, 10.891, 13.135], [-1.523, 6.512, 13.106], [-4.575, 6.553, 13.121], [-7.714, 10.798, 13.106], [-1.551, 2.117, 13.101], [-2.473, 14.942, 15.236], [-3.886, 12.691, 14.78], [-6.558, 13.363, 15.007], [-5.132, 15.598, 15.288], [-7.905, 15.926, 15.25], [-10.73, 16.215, 15.187], [-6.327, 18.061, 15.092], [-9.175, 18.338, 15.13], [-2.786, 9.939, 15.161], [-1.245, 12.16, 15.099], [-1.191, 13.908, 17.424], [-2.748, 11.744, 17.361], [-5.456, 12.218, 17.339], [-3.936, 14.364, 17.428], [-6.653, 14.884, 17.446], [-9.443, 15.31, 17.443], [-5.116, 17.11, 17.429], [-7.902, 17.51, 17.429], [-10.704, 17.88, 17.426], [-9.18, 20.052, 17.417], [-3.011, 8.639, 19.636], [-1.473, 10.815, 19.636], [-4.242, 11.25, 19.636], [-2.703, 13.426, 19.636], [-5.473, 13.861, 19.636], [-8.242, 14.296, 19.636], [-3.934, 16.036, 19.636], [-6.704, 16.472, 19.636], [-9.473, 16.907, 19.636], [-7.934, 19.083, 19.636], [-2.601, 15.021, 21.883], [-4.139, 12.845, 21.883], [-6.909, 13.28, 21.883], [-5.37, 15.456, 21.883], [-8.14, 15.891, 21.883], [-10.909, 16.327, 21.883], [-6.601, 18.067, 21.883], [-9.37, 18.502, 21.883], [-2.909, 10.234, 21.883], [-1.37, 12.41, 21.883]]}, "work_of_adhesion_is_capped": "The calculated work to part is larger than the metal's own work of cohesion, so the work of adhesion is the latter. The work to part is the interface's, and a margin of under about 0.1 J/m² doesn't settle which would break first.", "notes_on_the_results": {"warnings": ["By PET-MAD's energies of known phases, these two would react, by 0.37 eV an atom. This is their contact before any new phase has grown."]}, "run_times": ["search of a film's placings with PET-MAD (100 atoms): 42 s on 16 vCPUs (AMD EPYC).", "r²SCAN+rVV10 relaxation of a slab, 5 runs (40 to 100 atoms): 44 to 400 s each on 16 vCPUs (Intel Xeon).", "r²SCAN+rVV10 levels of a slab (100 atoms): 76 s on 16 vCPUs (Intel Xeon)."]}